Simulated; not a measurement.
{"formula": "Sr2CdNpO6", "space_group": "P2_1/c", "property": "relaxed structure and formation energy", "method": {"name": "r²SCAN", "program": "dft", "known_error": "On compounds of Pa to Cm in our tests, with or without rVV10, it missed over 50 measured formation enthalpies by 0.07 to 0.08 eV per atom and 147 volumes by 2.2% on average."}, "notes": ["A learned potential took the relaxation's first steps, and DFT finished it. No distortion of lower symmetry was looked for, except any that an order of spins or orbitals brings, so the crystal may be unstable against one.", "The values with spin–orbit coupling rest on a further run, with no atom moved and the spins started along c. All the others leave it out. With Pa to Cm we haven't tested the coupling's effect on the formation energy against measurement, and it can differ much between functionals and between programs.", "The hull is built from a list of measured and predicted phases of these elements, in the same method. Most of those were relaxed by a learned potential and then loosely by DFT, which in a few left the potential's cell as it was.", "In our tests the cohesive energies of Th to Cm missed by up to 1 eV per atom.", "A label such as O1 counts that element's sites, in the structure's order.", "Our list of phases has no other structure of this formula, so none was compared.", "A partly filled 5f shell has several states in r²SCAN, and a calculation can end in one that is up to 0.1 eV per atom above the lowest, with another gap and another ranking of the magnetic orders.", "The moments on neptunium are the spins alone, without the orbital moment, which opposes the spin and is usually as large or larger. The real moments on neptunium, and their order, may be quite different, or they may vanish.", "Neptunium has no stable isotope, so this crystal is radioactive.", "With spin–orbit coupling a gap in r²SCAN is usually too narrow, so it needn't be nearer the real one than the gap without.", "r²SCAN can choose the wrong magnetic order, or give one to a crystal that really has none."], "values": {"formation_energy_eV_per_atom": -2.884, "energy_above_hull_meV_per_atom": 0, "cohesive_energy_eV_per_atom": 5.49, "band_gap_eV": 2.25, "gap_is_direct": true, "least_direct_gap_eV": 2.25, "density_g_per_cm3": 6.96, "volume_Å3_per_atom": 14.82, "magnetic_order": "antiferromagnetic", "kind_of_order_is_decided_in_this_method": true, "net_moment_μB_per_formula_unit": 0.0, "formation_energy_with_spin_orbit_eV_per_atom": -2.913, "band_gap_with_spin_orbit_eV": 1.91, "dimensions_of_bonding": 3, "is_polar": false, "nearest_neighbours_Å": {"Np–O": 2.06, "Cd–O": 2.29, "Sr–O": 2.5}, "neighbours": {"Sr": "8 O at 2.50 to 3.01 Å [1 more O at 3.48 Å]", "Cd": "6 O (4 at 2.29 and 2 at 2.31 Å) [CdO₆ octahedron, angles 87 to 93°]", "Np": "6 O (4 at 2.06 and 2 at 2.07 Å) [NpO₆ octahedron]", "O1": "1 Np at 2.06 Å, 1 Cd at 2.29 Å and 3 Sr (1 at 2.53, 1 at 2.82 and 1 at 2.92 Å)", "O2": "1 Np at 2.07 Å, 1 Cd at 2.31 Å and 3 Sr (1 at 2.52, 1 at 2.77 and 1 at 3.01 Å)", "O3": "1 Np at 2.06 Å, 1 Cd at 2.29 Å and 2 Sr at 2.50 and 2.59 Å"}, "shortest_distances_of_other_pairs_Å": {"Sr–Cd": 3.42, "Sr–Np": 3.44}, "lowest_mixture_of_other_formulas": [{"formula": "Sr2NpO5", "space_group": "P2_1/c", "share_of_atoms": 0.8, "formation_energy_eV_per_atom": -3.284, "structure_is_by_analogy": true}, {"formula": "CdO", "space_group": "Fm-3m", "share_of_atoms": 0.2, "formation_energy_eV_per_atom": -1.257, "structure_is_from": "the Materials Project"}], "energy_above_that_mixture_meV_per_atom": -5}, "structure": {"cell": {"a": 5.882, "b": 6.033, "c": 10.189, "beta": 124.94}, "sites": [["Sr", "4e", 0.2359, 0.0487, 0.7479], ["Cd", "2a", 0, 0, 0], ["Np", "2d", 0.5, 0, 0.5], ["O", "4e", 0.1708, 0.1899, 0.4542], ["O", "4e", 0.2572, 0.7198, 0.4445], ["O", "4e", 0.3606, 0.0365, 0.2637]], "relaxed_in": "r²SCAN", "before_relaxation": {"source": "a calculated one from the Alexandria database", "space_group": "P2_1/c", "cell": {"a": 5.936, "b": 6.102, "c": 10.295, "beta": 124.87}, "sites": [["Sr", "4e", 0.2349, 0.0493, 0.7473], ["Cd", "2a", 0, 0, 0], ["Np", "2d", 0.5, 0, 0.5], ["O", "4e", 0.1706, 0.1882, 0.4536], ["O", "4e", 0.2571, 0.721, 0.4421], ["O", "4e", 0.3649, 0.0395, 0.2653]]}}, "notes_on_the_results": {"notes": ["Through its 8 O, Sr shares faces with 1 Cd and 1 Np, edges with 4 Sr, 2 Cd and 2 Np, and corners with 6 Sr, 1 Cd and 1 Np. Through its 6 O, Cd shares faces with 2 Sr, edges with 4 Sr, and corners with 2 Sr and 6 Np. Through its 6 O, Np shares faces with 2 Sr, edges with 4 Sr, and corners with 2 Sr and 6 Cd.", "The formation energy is relative to fcc Sr (ferromagnetic in r²SCAN, unlike the real metal; the moments lower that metal by about 8 meV per Sr atom), hcp Cd, α-Np and O₂ molecules.", "The band gap is direct, at the zone-boundary point k = (0, 0.5, 0.5). r²SCAN puts the filled 5f levels of neptunium too high and the empty ones too low, so the real gap may be much wider than r²SCAN's, as it was by 1.5 to 2 eV in our tests of three dioxides. Here k is in the reciprocal axes of the conventional cell."]}, "run_times": {"relaxation_and_ground_state": ["The learned potential PET-OMat, first guess at the structure, which DFT may not use (20 atoms): 8 s on 4 vCPUs (AMD EPYC).", "r²SCAN single point, 5 runs (20 atoms): from 18 s (36 k-points, light settings) to 72 s (32 k-points, spin-polarised, light settings) on 4 vCPUs (Intel Xeon), summing to 3.9 min.", "r²SCAN single point, 17 runs (spin-polarised): from 11 s to 4.9 min (both of those: 40 atoms, 16 k-points, light settings) on 16 vCPUs, summing to 17 min.", "r²SCAN relaxation (20 atoms, 36 k-points, spin-polarised, 8 steps): 2.1 min on 16 vCPUs (Intel Xeon).", "r²SCAN single point with band energies, 3 runs (20 atoms, spin-polarised): from 26 s (24 k-points, bands at 11 k-points) to 2.7 min (140 k-points, bands at 146 k-points) on 16 vCPUs (Intel Xeon), summing to 4.2 min.", "r²SCAN+SOC single point with band energies, 2 runs (20 atoms, 24 k-points): 92 s (bands at 11 k-points) and 3.9 min (with a search for the band edges over many further k-points) on 16 vCPUs.", "Together these used 7.9 vCPU-hours."]}}